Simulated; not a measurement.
{"formula": "Y8CAs3Se4", "space_group": "R-3m", "property": "plasma frequency and Fermi velocity", "method": {"name": "r²SCAN", "program": "The DFT code and BoltzTraP2 26.3.1", "known_error": "In our tests on 28 metals, its plasma frequencies missed the measured ones by 13% in the median and were mostly too high, most of all in the magnets Fe and FeSn, at 1.7 and 2.6 times the measured."}, "notes": ["BoltzTraP2 interpolated the bands from 189 irreducible k-points. The sums over the Fermi surface are at 300 K, without spin–orbit coupling. The plasma frequency is Drude's, unscreened. All electrons are taken to have one mean free path λ, which isn't calculated. Correlations that make electrons heavier are left out."], "values": {"plasma_frequency_eV": 3.87, "rms_fermi_velocity_1e5_m_per_s": 6.45, "resistivity_times_mean_free_path_1e-16_ohm_m2": 22.1, "lowest_plasma_frequency_eV": 3.58, "highest_plasma_frequency_eV": 4.0, "resistivity_times_mean_free_path_along_best_axis_1e-16_ohm_m2": 20.8, "resistivity_times_mean_free_path_along_worst_axis_1e-16_ohm_m2": 25.3}, "structure": {"cell": {"a": 8.06, "c": 19.958}, "sites": [["Y", "6c", 0, 0, 0.2538], ["Y", "18h", 0.1544, 0.8456, 0.0741], ["C", "3a", 0, 0, 0], ["As", "9e", 0.5, 0, 0], ["Se", "3b", 0, 0, 0.5], ["Se", "9d", 0.5, 0, 0.5]], "relaxed_in": "r²SCAN", "starting_structure": "a calculated one from the Alexandria database"}, "ground_state": {"method": "r²SCAN", "program": "dft", "energy_above_hull_meV_per_atom": 24, "magnetic_order": "none"}, "notes_on_the_results": {"notes": ["The plasma frequency is 4.00 eV in the ab plane and 3.58 along c, with a root mean square of 3.87. On their own k-mesh, these sums have 0.32 states per eV and atom at the Fermi level.", "The resistivity times λ is 20.8 × 10⁻¹⁶ Ω m² in the ab plane and 25.3 along c, with a harmonic mean of 22.1."]}, "run_times": {"this_property": ["r²SCAN single point with band energies, 5 runs (16 atoms, 5×5×5 k-mesh): from 7 s (bands at 32 k-points) to 51 s (bands at 320 k-points) on 16 vCPUs, summing to 2.2 min.", "BoltzTraP2, band interpolation and Boltzmann transport, 3 runs (16 atoms, 4 bands): from 3 s (32 irreducible k-points) to 4 s (189 irreducible k-points) on 4 vCPUs (AMD EPYC), summing to 10 s.", "Together these used 36 vCPU-minutes."]}}